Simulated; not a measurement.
{"formula": "BaCdS2", "space_group": "Pnma", "property": "Seebeck coefficient against doping and temperature", "of": {"carriers": "electrons"}, "method": {"name": "Boltzmann equation at a constant relaxation time, on HSE06's bands with spin–orbit coupling, as our own script fitted them to its levels and r²SCAN's", "program": "The DFT code and BoltzTraP2 26.3.1", "known_error": "In our only tests with gaps over 1 eV in r²SCAN, on three oxides and TiCoSb, whose gaps reach 2.2 eV, it fell short of all 14 measured coefficients, typically by a third. Our checks add no k-points between the lines that a note describes, so a value can occasionally be off by several times what they show, above all where many bands cross near an edge, as in a supercell."}, "notes": ["Each mass is that of one parabolic band with as many electrons and the same conductivity or Seebeck coefficient.", "The values without an axis are for grains of all orientations side by side.", "While one sign of carrier conducts, the coefficient depends on how the relaxation time changes with energy, and not on its length. The second set of values has scattering in proportion to the density of states, which in doped crystals missed measurements by more, nearly always falling short, and sometimes had the wrong sign.", "The highest power factor is sought among the dopings of 10¹⁷ to 10²¹ per cm³ that give the coefficient the carriers' own sign, and leave the Fermi level within 0.5 eV of the gap.", "Doping only moves the Fermi level in the static crystal's bands, which is crude at 10²¹ per cm³. Phonon drag and polarons are left out, and whether the crystal can be so doped or so heated isn't calculated.", "The remaining notes are on the crystal's structure and ground state.", "The gap in r²SCAN+rVV10 is typically 20 to 30% too narrow, by our tests."], "caution": "Some of these results are doubtful; see the notes after them.", "structure": {"cell": {"a": 7.244, "b": 4.19, "c": 13.868}, "sites": [["Ba", "4c", 0.1297, 0.25, 0.1419], ["Cd", "4c", 0.3864, 0.25, 0.8915], ["S", "4c", 0.1113, 0.25, 0.7453], ["S", "4c", 0.2327, 0.25, 0.4762]], "relaxed_in": "r²SCAN+rVV10", "starting_structure": "a measured one from the Crystallography Open Database"}, "values": {"net_doping_per_cm3": [1e+18, 1e+19, 1e+20, 1e+21], "seebeck_coefficient_microvolt_per_K": {"300 K": [-346, -163, -49, null], "600 K": [-440, -248, -96, null], "900 K": [-502, -307, -139, null]}, "seebeck_coefficient_with_scattering_by_density_of_states_microvolt_per_K": {"300 K": [-297, -119, -18, null], "600 K": [-383, -192, -41, null], "900 K": [-434, -239, -68, null]}, "seebeck_coefficient_by_axis_microvolt_per_K": {"a": {"300 K": [-348, -165, -52, null], "600 K": [-445, -253, -105, null], "900 K": [-512, -318, -154, null]}, "b": {"300 K": [-347, -164, -50, null], "600 K": [-442, -250, -98, null], "900 K": [-505, -310, -143, null]}, "c": {"300 K": [-343, -160, -42, null], "600 K": [-431, -238, -77, null], "900 K": [-479, -283, -103, null]}}, "conductivity_over_relaxation_time_1e18_per_ohm_m_s": {"300 K": [0.085, 0.83, 6.8, null], "600 K": [0.078, 0.76, 6.5, null], "900 K": [0.07, 0.69, 5.9, null]}, "conductivity_over_relaxation_time_by_axis_1e18_per_ohm_m_s": {"a": {"300 K": [0.089, 0.87, 7.5, null], "600 K": [0.083, 0.81, 7.3, null], "900 K": [0.077, 0.76, 6.9, null]}, "b": {"300 K": [0.1, 0.99, 8.3, null], "600 K": [0.093, 0.92, 7.9, null], "900 K": [0.084, 0.83, 7.3, null]}, "c": {"300 K": [0.066, 0.63, 4.6, null], "600 K": [0.057, 0.56, 4.2, null], "900 K": [0.048, 0.47, 3.6, null]}}, "fermi_level_above_the_conduction_band_bottom_eV": {"300 K": [-0.04, 0.04, 0.21, null], "600 K": [-0.14, -0.01, 0.2, null], "900 K": [-0.26, -0.07, 0.17, null]}, "conductivity_mass_in_electron_masses": {"300 K": [0.33, 0.34, 0.41, null], "600 K": [0.36, 0.37, 0.44, null], "900 K": [0.4, 0.41, 0.47, null]}, "seebeck_mass_in_electron_masses": {"300 K": [0.32, 0.32, 0.35, null], "600 K": [0.33, 0.33, 0.37, null], "900 K": [0.35, 0.36, 0.4, null]}, "highest_power_factor_over_relaxation_time_1e10_W_per_m_K2_s": {"300 K": 2.3, "600 K": 6.2, "900 K": 12}, "doping_at_that_power_factor_per_cm3": {"300 K": 2e+19, "600 K": 5e+19, "900 K": 1e+20}, "seebeck_coefficient_at_that_power_factor_microvolt_per_K": {"300 K": -132, "600 K": -133, "900 K": -123}, "gap_of_these_bands_eV": 2.64}, "ground_state": {"method": "r²SCAN+rVV10", "program": "dft", "energy_above_hull_meV_per_atom": 12, "magnetic_order": "none"}, "notes_on_the_results": {"notes": ["The bands are r²SCAN's, corrected by a fit to HSE06's own levels at 35 k-points. Near the edges the fit misses a point that is left out of it by about 1 meV, on average.", "The bands have a gap of 2.64 eV, against a gap of 2.15 eV in r²SCAN with spin–orbit coupling.", "The sums count the calculated bands' states within 1.2 eV of the band edges, with BoltzTraP2's limit on the Fermi function's argument (fd._FD_XMAX) set to 60. For the second set, our script finds the mean squared velocity at each energy in bins of 0.005 meV, on up to eight randomly shifted k-meshes.", "BoltzTraP2 interpolated the bands from 420 k-points that symmetry leaves distinct, and misses further points near the edges by about 1 meV. The crystal's lattice planes lie up to 13.9 Å apart, so each k-point near a band edge was put on a line of 12 across the zone, at right angles to those planes. As a check, the sums were repeated with lines of half as many, and with a Fourier series that is smoother from one line to the next, each time with other random shifts. That changes the given tables of Seebeck coefficients and conductivities by 1% or less, with a coefficient's size taken as at least 86 μV/K and at most 500.", "A null Seebeck coefficient at one doping is where the Fermi level would lie over 0.5 eV beyond the gap, which wasn't calculated.", "The remaining notes are on the crystal's structure and ground state.", "Learned potentials relaxed some other structures of this formula and put them higher, and DFT didn't calculate them, so one may still be lower."]}, "run_times": {"this_property": ["r²SCAN single point, 2 runs (16 atoms): 11 s (24 k-points) and 29 s (135 k-points) on 4 vCPUs (AMD EPYC).", "r²SCAN single point with band energies (16 atoms, 24 k-points, bands at 44 k-points): 11 s on 16 vCPUs (AMD EPYC).", "r²SCAN single point with band energies (16 atoms, 24 k-points, bands at 4 k-points): 13 s on 4 vCPUs (AMD EPYC).", "r²SCAN+SOC single point with band energies, 7 runs (16 atoms, 24 k-points): from 14 s (bands at 5 k-points) to 45 s (bands at 59 k-points) on 16 vCPUs (AMD EPYC), summing to 4.3 min.", "Gaussian-process model of a hybrid's correction to the bands, 3 runs: 2 to 3 s each on 4 vCPUs (Intel Xeon), summing to 7 s.", "HSE06+SOC single point with band energies, 2 runs (16 atoms, 8 k-points, light settings): 90 s (bands at 12 k-points) and 2.0 min (bands at 18 k-points) on 32 vCPUs (AMD EPYC).", "r²SCAN+SOC single point with band energies, 2 runs (16 atoms, 24 k-points, bands at 76 k-points): 82 s to 2.3 min each on 16 vCPUs (Intel Xeon).", "BoltzTraP2, band interpolation and Boltzmann transport, 3 runs (16 atoms, 16 bands): from 25 s to 27 s (both of those: 420 irreducible k-points) on 4 vCPUs (AMD EPYC), summing to 77 s.", "Together these used 4.2 vCPU-hours."]}}